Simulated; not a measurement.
{"material": "amorphous Hf₇₁Zr₁₁Lu₁₀Al₈ oxide", "nominal_atomic_percent": {"Al": 2.75, "Hf": 24.4, "Lu": 3.44, "O": 65.64, "Zr": 3.78}, "how_its_cells_were_made": "The learned potential PET-MAD-S 1.6 cooled 6 melts of about 99 atoms (starting temperature 4100 to 4500 K) at 90 to 99 K/ps, with its pressure corrected to DFT's, to 45% of their starting temperature, and then to 300 K in a few ps. VASP, in r²SCAN+rVV10 without spin, then relaxed each glass's atoms and volume at 0 K. Springs kept the hot anions from pairing. So fast a quench leaves more disorder than a real glass has, and the composition may really crystallise or unmix.", "cell": "Number 1 of 6. One cell's values scatter about the glass's.", "atoms_in_the_cell": {"Al": 3, "Hf": 24, "Lu": 3, "O": 65, "Zr": 4}, "structure": {"method": "A learned potential's quench, last relaxed in r²SCAN+rVV10 by our DFT code.", "cubic_cell_side_angstrom": 10.81, "positions_angstrom": {"Al": [[10.53, 5.88, 6.55], [6.18, 5.68, 4.4], [4.92, 1.75, 3.41]], "Hf": [[6.42, 6.11, 10.02], [4.18, 8.97, 9.92], [6.36, 0.66, 0.96], [6.82, 8.27, 3.25], [9.58, 2.25, 1.36], [10.12, 3.69, 4.19], [1.06, 3.49, 9.37], [2.38, 2.91, 2.85], [9.13, 9.24, 6.03], [3.74, 6.39, 1.89], [0.98, 9.25, 8.35], [3.58, 9.59, 2.26], [1.51, 0.59, 10.63], [7.43, 9.33, 9.27], [0.54, 0.05, 3.22], [2.57, 6.0, 7.81], [0.61, 7.82, 4.12], [7.61, 0.68, 3.96], [5.38, 7.87, 6.89], [3.11, 10.51, 5.4], [6.31, 0.18, 6.89], [4.84, 2.95, 6.16], [9.63, 9.17, 0.83], [2.93, 5.5, 4.81]], "Lu": [[1.67, 2.61, 6.22], [4.07, 3.52, 0.11], [9.64, 1.43, 7.39]], "O": [[2.8, 4.71, 9.34], [7.68, 0.54, 8.55], [3.28, 4.22, 6.58], [5.43, 9.83, 8.51], [9.29, 4.84, 5.64], [8.19, 5.79, 10.76], [0.16, 9.93, 10.22], [9.27, 6.05, 7.87], [4.86, 8.04, 2.7], [7.96, 9.43, 4.41], [0.1, 8.9, 2.48], [10.07, 7.53, 5.82], [5.95, 1.43, 5.04], [6.32, 7.28, 5.16], [7.91, 2.06, 0.29], [8.16, 0.54, 5.98], [0.98, 7.25, 8.62], [3.92, 6.63, 6.2], [0.56, 2.23, 2.49], [10.38, 7.16, 0.75], [4.61, 5.54, 3.62], [10.76, 1.94, 10.56], [1.4, 6.36, 5.91], [5.85, 2.04, 7.61], [10.59, 9.9, 4.8], [3.97, 3.03, 4.29], [2.04, 9.47, 6.71], [3.22, 8.02, 0.74], [5.02, 5.52, 0.51], [8.55, 3.21, 7.98], [9.02, 8.25, 9.66], [3.96, 2.15, 1.91], [6.48, 1.87, 2.6], [10.67, 4.63, 10.39], [3.52, 1.4, 6.48], [7.79, 10.23, 0.19], [7.28, 6.09, 3.11], [1.96, 10.8, 1.63], [3.9, 7.46, 8.57], [8.23, 8.06, 1.86], [5.46, 1.97, 10.41], [2.56, 10.12, 9.39], [6.63, 10.22, 2.58], [4.22, 0.12, 3.6], [0.78, 4.66, 7.61], [1.42, 4.04, 4.39], [6.1, 8.08, 10.28], [2.29, 6.77, 3.37], [2.21, 9.36, 3.87], [1.85, 1.16, 4.45], [6.39, 4.34, 8.95], [0.85, 1.88, 8.08], [2.75, 4.54, 1.73], [10.37, 6.22, 3.47], [4.65, 10.32, 0.64], [2.46, 2.32, 10.33], [4.94, 9.69, 5.96], [10.44, 2.39, 5.67], [10.14, 10.08, 7.58], [7.35, 9.06, 7.13], [6.59, 6.6, 7.97], [9.73, 0.23, 1.86], [6.33, 4.45, 5.7], [9.02, 1.99, 3.57], [9.36, 4.08, 2.24]], "Zr": [[10.1, 6.41, 9.74], [9.05, 6.09, 1.97], [7.75, 4.91, 7.23], [7.07, 2.43, 9.27]]}}, "density": {"method": "The volume that VASP's r²SCAN+rVV10 gave after the learned potential's quench.", "known_error": "It was 4% from the measured density (root mean square) in 45 oxide glasses and dense films.", "g_per_cm3": 8.27}, "thermal_conductivity": {"method": "Calculated by the harmonic theory of Allen and Feldman, in r²SCAN+rVV10 without spin, by our plane-wave PAW DFT code. That relaxed the cell's atoms again at its volume, to 0.003 eV/Å, and found its force constants by perturbation theory, at 500 eV and Γ. They were interpolated to 4×4×4 wavevectors, with the long-ranged forces of the Born charges. A mode's diffusivity sums its couplings to the others by the heat flux, and we gave that sum's delta function a Gaussian's standard deviation of 1.1 meV, which is four spacings of the lower half of the modes. The modes have Bose–Einstein statistics, and the structure is frozen at every temperature. Anharmonicity, the long free paths of sound waves, any electrons' heat and a film's interfaces are left out.", "known_error": "It usually reads low, and it failed its check on films. For about 55 bulk oxide glasses at room temperature, it gave a median 0.8 of the measured value, and 0.65 to 1.1 for eight in ten. About a quarter of those were measured as diffusivities, which we multiplied by our own heat capacities. For 19 oxide and nitride films the median was 0.8 too, but that range was 0.5 to 1.6, and it predicted the changes between one laboratory's films no better than assuming none. In–Zn and In–Ga–Zn oxides read 0.45 to 0.75, and no oxide of Hf or Zr could be checked. Other temperatures are nearly unchecked, and the cold values can be much lower still, as Si₃N₄'s was at 100 K.", "at_300_k_w_per_m_k": 0.814, "along_x_y_and_z_at_300_k_w_per_m_k": [0.774, 0.851, 0.817], "by_temperature_w_per_m_k": {"100 K": 0.401, "150 K": 0.552, "200 K": 0.668, "250 K": 0.752, "300 K": 0.814, "400 K": 0.891, "500 K": 0.935, "600 K": 0.961}}, "dielectric_response": {"method": "Perturbation theory in r²SCAN+rVV10 by our DFT code, on a shifted 2×2×2 mesh, with the ions' part from the harmonic modes at Γ. One soft mode can dominate that part in a cell.", "known_error": "These weren't themselves checked against measurements. In 356 oxide cells both constants were a median 2% above those of a method in VASP, whose static constant erred by about 25% against measured oxides. That one was 1.6 to 1.8 times too high for five of nine films with much La or Zr, and only 0.4 to 0.6 of the four highest measured constants, those of Nb₂O₅, SrTa₂O₆, LaLuO₃ and a bismuth borate.", "electronic_dielectric_constant": 4.14, "static_dielectric_constant": 17.7, "mean_born_charges_e": {"Al": 3.01, "Hf": 4.98, "Lu": 3.73, "O": -2.47, "Zr": 5.18}}, "run_times": ["r²SCAN+rVV10 relaxation, perturbation theory with a field and Allen–Feldman sums in our DFT code (99 atoms): 870 s on 16 vCPUs (AMD EPYC)."]}